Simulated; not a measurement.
{"formula": "CaPO3", "space_group": "P2_1/c", "property": "elastic stiffness", "method": {"name": "r²SCAN, from the stresses under strains of about 1% with the atoms relaxed, at 0 K", "program": "dft", "known_error": "In our tests of r²SCAN on semiconductors and insulators without moments, the bulk modulus was typically 6% from the measured one (167 crystals), and the shear modulus 4%, mostly too high (57)."}, "notes": ["The constants are the independent ones, in Voigt's notation, with x along a and y in the plane of a and b.", "The first three moduli are a polycrystal's, as Hill's means of Reuss's and Voigt's bounds, and they give the sound speeds and the Debye temperature. The hydrostatic bulk modulus is a single crystal's, in the limit of zero pressure. The minimum conductivity is Cahill's estimate of what vibrations alone would carry in the same solid fully disordered, at high temperature, and isn't the crystal's.", "An elastically stable crystal can still have unstable vibrations.", "The remaining notes are on the crystal's structure and ground state.", "The gap in r²SCAN is typically 20 to 30% too narrow, by our tests."], "caution": "Some of these results are doubtful; see the notes after them.", "structure": {"cell": {"a": 5.927, "b": 5.381, "c": 10.55, "beta": 114.09}, "sites": [["Ca", "4e", 0.2104, 0.0534, 0.1851], ["P", "4e", 0.3378, 0.5775, 0.417], ["O", "4e", 0.1836, 0.6944, 0.4877], ["O", "4e", 0.1801, 0.1284, 0.8204], ["O", "4e", 0.443, 0.7523, 0.3398]], "relaxed_in": "r²SCAN", "starting_structure": "a calculated one from the Alexandria database"}, "values": {"bulk_modulus_GPa": 34.2, "shear_modulus_GPa": 20.8, "young_modulus_GPa": 51.9, "poisson_ratio": 0.25, "elastically_stable": true, "elastic_constants_GPa": {"C11": 122, "C12": 14.9, "C13": 14.4, "C22": 32.4, "C23": 31.9, "C33": 70.5, "C44": 16.9, "C55": 34.7, "C66": 19.3, "C15": 0.4, "C25": -3.5, "C35": -6.1, "C46": 1.9}, "density_g_per_cm3": 2.57, "hydrostatic_bulk_modulus_GPa": 29.7, "bulk_modulus_bounds_GPa": [29.7, 38.6], "shear_modulus_bounds_GPa": [16.5, 25.1], "universal_anisotropy_index": 2.9, "bulk_over_shear_modulus": 1.64, "young_moduli_along_x_y_z_GPa": [115, 17.4, 38.9], "linear_compressibilities_along_x_y_z_per_TPa": [4.63, 28.4, 0.63], "longitudinal_sound_speed_km_per_s": 4.9, "transverse_sound_speed_km_per_s": 2.84, "mean_sound_speed_km_per_s": 3.15, "debye_temperature_K": 378, "minimum_lattice_thermal_conductivity_W_per_m_K": 0.95}, "ground_state": {"method": "r²SCAN", "program": "dft", "energy_above_hull_meV_per_atom": 107, "magnetic_order": "none"}, "notes_on_the_results": {"notes": ["The crystal is so anisotropic that its polycrystal's shear modulus, and what follows from that, is only a rough guide."]}, "run_times": {"this_property": ["r²SCAN relaxation in a fixed cell for the elastic constants, 9 runs (20 atoms, 60 k-points): from 8 s (2 steps) to 18 s (6 steps) on 16 vCPUs (AMD EPYC), summing to 2.2 min."]}}